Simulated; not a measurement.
{"fragment": "SiH3SiH2SiH2", "formula": "Si3H7", "covered_by": "Si*, 3 in the cell, or 2.6 a nm²", "face": "NiSi(111)", "about": "Part of a network of reactions for the thermal atomic layer deposition of NiSi on itself. The slab was cut from the crystal at rev-vdW-DF2's lattice (a = 5.156, b = 3.364, c = 5.600 Å), and is 8.2 Å thick, with its lowest 57% of atoms held and Ni and Si outermost. In rev-vdW-DF2 it had the lowest surface energy, by only 1 to 3%, of 39 endings of 9 low-index faces that aren't polar, each in its smallest cell, at chemical potentials midway between those of the film's equilibria with its two neighbouring solids. In rev-vdW-DF2's tests of this slab with Cl, CO and an adatom, a finer k-mesh than the energies' moved an energy of adsorption by up to 0.01 eV (0.8%), a wider cell (where the site was the same) by 0.009 eV (0.7%), and more held layers by 0.03 eV (2.3%), where the percentages are of those energies' mean size.", "method": "Plane-wave PAW DFT in our DFT code. rev-vdW-DF2 made the structures and vibrations, from starts that learned potentials proposed, and r²SCAN+rVV10, optB88-vdW and RPBE are single points on those structures. optB88-vdW is close kin to rev-vdW-DF2, so their agreement shows little. RPBE has no dispersion, so it binds large fragments too weakly, to the slab and to each other. A star marks what is adsorbed. Energies are electronic, with no zero-point energy unless they say so. PET-MAD ran with D3 dispersion. The slab is Ni42Si48, with its lowest 51 atoms held, in a cell of 1.16 nm² by 27.5 Å, with a dipole correction. Its k-mesh is 2×2 shifted for structures and 3×3 shifted for energies, which are extrapolated from a Gaussian smearing of 0.2 eV. Each energy had a search for lower electronic states. rev-vdW-DF2's also tested for a magnet, and the other methods have spin only where it found one. In a bond or a structure the slab's atoms are marked (s) and the layer's (l), and z is from the slab's highest atom under the layer alone. Atoms count as bonded within 1.22 times the sum of their covalent radii plus 0.1 Å, and hollows of different stacking aren't told apart. Wavenumbers are with the slab held still, so by the reduced mass the stretch of a bond to one of its atoms is too low, by up to about half where that atom is much the lighter. The layer is held still too, so the stretch of a heavy atom's bond to one of its light atoms can be several times too low. The layer serves as the surface. Its atoms stay near their places in the lowest arrangement found in which all touch the slab, and none of the slab's moves by over about 1.8 Å. Each energy is taken against that layer alone. Whatever the equation names is added to the whole layer. Whether such a layer would form, or last at a process's temperature, isn't tested here.", "the_layer_alone_in_rev-vdW-DF2": {"copies_by_their_bonds": {"Si to 2 Ni and 3 Si": 3}}, "known_errors": ["Against 9 binding energies of H, O and small molecules on Ru, Rh and Ir, derived from measurements, the mean absolute error was 0.33 eV (29% of the mean size) in rev-vdW-DF2, 0.49 (43%) in r²SCAN+rVV10, 0.33 (29%) in optB88-vdW and 0.29 (25%) in RPBE. In rev-vdW-DF2, all of them were too strong. RPBE's error is mostly that of NH₃ and two alkanes, which it binds too weakly or not at all. In rev-vdW-DF2, 7 differences between them of over 0.2 eV (0.61 on average) were 25% off, and 100% had the right sign. So rev-vdW-DF2 missed our pass mark (0.2 eV and 25%, with differences under 50% off and 85% right in sign). Trends between faces are barely tested. No measured case had a halogen, a precursor or a large ligand, or was on Mo or a compound.", "That check is of clean faces. Among spectators only two values were checked, water's binding among O on Ru and CO's barrier to burning among O on Rh (with 0.44 of a layer, against the measured 0.5), and the mean absolute error was 0.18 eV (20% of the mean size) in rev-vdW-DF2, 0.33 (37%) in r²SCAN+rVV10, 0.18 (21%) in optB88-vdW and 0.27 (30%) in RPBE. These are too few for a pass.", "A lower arrangement may exist. A fragment that is no step's reactant has seldom had such a start.", "Of 161 random states and tops on covered faces, a search twice as long from another seed found one lower by over 0.1 eV for 29 (18%), by 1.12 eV at most, and only a higher one for 25. It found one for 1 of the 2 that had none.", "In 14 random cases with no spin in the narrower cells, VASP's r²SCAN+rVV10 gave the saddles' heights over their two ends within 0.008 eV of this program's on average (1.0% of their mean size), and 0.04 eV at worst."], "search": "The learned potential PET-MAD relaxed 112 starts, and then 64 changes to the lowest. Another learned potential relaxed the lowest again, with more starts. DFT relaxed 5 of the proposed structures.", "reaction": "3 SiH4(g) → SiH3SiH2SiH2* + 2.5 H2(g)", "its_energy_eV": {"covered": {"rev-vdW-DF2": -0.81, "r²SCAN+rVV10": -0.83, "optB88-vdW": -0.84, "RPBE": -0.03, "range": "0.81 eV, 129% of their mean size (0.03 eV without RPBE)", "signs": "too near zero to tell"}, "clean": {"rev-vdW-DF2": -1.06, "r²SCAN+rVV10": -1.17, "optB88-vdW": -1.0, "RPBE": -0.12}}, "rise_from_the_clean_face_eV": {"rev-vdW-DF2": 0.25, "r²SCAN+rVV10": 0.34, "optB88-vdW": 0.16, "RPBE": 0.08, "range": "0.26 eV, 125% of their mean size (0.18 eV without RPBE)", "signs": "agree"}, "in_rev-vdW-DF2": {"bonded": "Si to 1 Si", "bonded_on_the_clean_face": "Si to 1 Ni and 1 Si; H to 1 Ni", "bonds_to_the_slab_Å": {"Si1–Si(l)": [2.35]}, "own_bonds_Å": {"Si1–H2": 1.5, "Si1–H3": 1.5, "Si1–Si4": 2.35, "Si4–H5": 1.5, "Si4–H6": 1.5, "Si4–Si7": 2.36, "Si7–H8": 1.5, "Si7–H9": 1.5, "Si7–H10": 1.49}, "bader_charge_e": 0.11, "bader_charges_e": {"Si1": 1.34, "Si4": 1.3, "Si7": 1.95}, "work_function_eV": {"the_layer_alone": 4.85, "with_it": 4.67}, "wavenumbers_cm-1": "29 38 52 56 87 103 124 272 332 374 391 442 476 494 586 620 655 697 841 878 892 908 914 2111 2121 2130 2133 2137 2145 2152", "structure_Å": "Si1 0.00 0.00 2.73; H2 1.33 -0.06 3.42; H3 -0.45 1.43 2.65; Si4 -1.56 -1.37 3.84; H5 -1.56 -1.01 5.30; H6 -2.92 -1.11 3.29; Si7 -0.99 -3.64 3.59; H8 -1.69 -4.22 2.40; H9 0.48 -3.79 3.39; H10 -1.39 -4.41 4.80; Si(l) 0.19 -0.93 0.58"}, "run_times": ["a search for a fragment's layers with the learned potential PET-MAD (111 atoms): 1,681 s on 16 vCPUs (AMD EPYC).", "anneals by molecular dynamics, and relaxations with a learned potential, and not DFT (93 atoms): 109 s on one shared H100.", "relaxations with a learned potential, and not DFT, 2 runs (93 to 103 atoms): 1 to 16 s each on one shared H100.", "rev-vdW-DF2 relaxation of a slab in our DFT code, 7 runs (93 to 103 atoms): 56 to 655 s each on 16 vCPUs (AMD EPYC, Intel Xeon).", "rev-vdW-DF2 single point on a slab in our DFT code, with a search for lower electronic states, 4 runs (93 to 103 atoms): 30 to 416 s each on 16 vCPUs (AMD EPYC).", "a search for a fragment's poses with the learned potential PET-MAD (103 atoms): 694 s on 16 vCPUs (Intel Xeon).", "r²SCAN+rVV10 single point on a slab in our DFT code, with a search for lower electronic states, 2 runs (93 to 103 atoms): 272 to 434 s each on 16 vCPUs (Intel Xeon).", "optB88-vdW single point on a slab in our DFT code, with a search for lower electronic states, 2 runs (93 to 103 atoms): 55 to 59 s each on 16 vCPUs (AMD EPYC).", "RPBE single point on a slab in our DFT code, with a search for lower electronic states, 2 runs (93 to 103 atoms): 44 to 86 s each on 16 vCPUs (AMD EPYC, Intel Xeon).", "rev-vdW-DF2 force constants of an adsorbate by finite differences in our DFT code, 2 runs (103 atoms): 458 to 841 s each on 16 vCPUs (AMD EPYC, Intel Xeon)."]}